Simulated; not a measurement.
{"formula": "Rb3Cu2Br7", "space_group": "Ccce", "property": "altermagnetism and spin splitting", "method": {"name": "r²SCAN+U+rVV10 (U = 3 eV on Cu)", "program": "dft", "known_error": "Its classing of a given order agreed with a second analysis for all 137 antiferromagnets in our tests, so it is as sure as the calculated order and structure."}, "notes": ["In the calculated order, spins are opposed in all of the Cu–Cu pairs at 5.10 Å and in none at 5.28 Å. The real crystal's pattern can be another.", "The remaining notes are on the crystal's structure and ground state.", "In our tests on five chlorides and bromides, the gap in r²SCAN with a U was up to 1.5 eV too narrow.", "r²SCAN+U+rVV10 can choose the wrong magnetic order, or give one to a crystal that really has none."], "values": {"is_altermagnet": false, "largest_spin_moment_within_a_sphere_μB": 0.38, "best_other_order_less_best_altermagnet_meV_per_magnetic_atom": -14}, "structure": {"origin_choice": 2, "cell": {"a": 7.471, "b": 26.244, "c": 7.471}, "sites": [["Rb", "4a", 0, 0.25, 0.25], ["Rb", "8f", 0, 0.0713, 0.25], ["Cu", "8f", 0, 0.6528, 0.25], ["Br", "4b", 0, 0.25, 0.75], ["Br", "8f", 0, 0.558, 0.25], ["Br", "16i", 0.2256, 0.1573, 0.5244]], "relaxed_in": "r²SCAN+U+rVV10 (U = 3 eV on Cu)", "starting_structure": "a guess, made by putting other elements into another crystal's structure, and relaxing or resizing it with learned potentials"}, "ground_state": {"method": "r²SCAN+U+rVV10", "program": "dft", "energy_above_hull_meV_per_atom": 0, "magnetic_order": "antiferromagnetic"}, "notes_on_the_results": {"notes": ["It isn't an altermagnet, since an inversion takes one spin's atoms to the other's, which makes the two spins' bands the same at every k-point. Of the orders that were searched, the best altermagnet lies 14 meV per Cu higher. That compares the best order of each sort on the structure and k-points of the search's rougher runs, and so leaves out what each gains by relaxing."]}}